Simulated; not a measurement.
{"formula": "CaNi4Ga2", "space_group": "P4_2/mnm", "property": "optical response and colour of a metal", "method": {"name": "r²SCAN", "program": "dft", "known_error": "In our tests on 21 metals, its reflectance near 633 nm missed the measured one by 4 percentage points in the median, but by 19 to 28 in copper, TiN and AuAl₂, and in an earlier test by 38 in VN."}, "notes": ["The spectrum is that of independent particles, without local fields or spin–orbit coupling. The free electrons' damping isn't calculated, but taken as 0.1 eV. The transitions between bands are smeared by 0.1 eV, and their lifetimes, which would smooth peaks and dips, are left out.", "A reflectance is a flat surface's at normal incidence, and the colour is that of its mirror reflection in daylight. They and ε are means over polarisations. The film is free-standing and has that mean ε, and the sunlight is AM1.5G. The sphere is far smaller than the wavelength, and a value for a range is a mean over photon energy.", "The lowest plasmon is taken as the first energy at which ε₁ rises through zero with an ε₂ under 2, or under 5 if that zero is sharp. The strongest peak of energy loss can lie far higher. Over 8 eV ε₁ often grazes zero, so the plasmon can be many eV wide, and another zero could have counted. Its energy hasn't been tested against measurement."], "structure": {"cell": {"a": 7.215, "c": 3.772}, "sites": [["Ca", "2a", 0, 0, 0], ["Ni", "8i", 0.1441, 0.5884, 0], ["Ga", "4f", 0.2766, 0.2766, 0]], "relaxed_in": "r²SCAN", "starting_structure": "a calculated one from the Alexandria database"}, "values": {"unscreened_plasma_energy_of_free_electrons_eV": 4.21, "least_unscreened_plasma_energy_over_polarisations_eV": 3.19, "polarisation_of_plasmon_and_onset": "along c", "lowest_plasmon_eV": 14.58, "interband_onset_eV": null, "reflectance_percent": {"450 nm": 51, "550 nm": 60, "633 nm": 63, "650 nm": 63}, "permittivity_at_633_nm": {"ε1": -8.6, "ε2": 20}, "interband_ε2": {"0.5 eV": 59, "0.75 eV": 46, "1 eV": 29, "1.25 eV": 38, "1.5 eV": 27, "2 eV": 18, "3 eV": 10, "5 eV": 4.9}, "plasmonic_quality_−ε1/ε2_at_633_nm": 0.44, "colour_CIELAB": {"L*": 82, "a*": 0, "b*": 7, "C*": 7}, "sunlight_absorbed_by_an_opaque_piece_percent": 37, "daylight_through_a_10_nm_film_percent": 27, "width_of_hyperbolic_range_eV": 0.0, "absorption_of_a_small_sphere_in_water_um2_per_um3": {"400 to 700 nm": 20, "700 to 1350 nm": 4.6}, "mean_interband_ε2_from_800_to_2500_nm": 39}, "ground_state": {"method": "r²SCAN", "program": "dft", "energy_above_hull_meV_per_atom": 54, "magnetic_order": "none"}, "notes_on_the_results": {"notes": ["The free electrons' plasma energy is 4.21 eV (3.2 across c and 5.7 along c). The plasmon is given for light polarised along c, where the crystal conducts best. That polarisation's ε₁ first rises through zero at 8.32 eV, but with an ε₂ of 3.1 that is too damped to count as a plasmon. With such a loss a zero counts only if its width is under a fifth of its energy, and this one's width is 4.65 eV. The lowest zero that is sharp, or has little loss, is the plasmon at 14.58 eV.", "For light polarised along c, the ε₂ of the transitions between bands is already over 1 at 0.3 eV, the lowest energy that is looked at, so no onset is given. A clear window, in which it stays under 1 just above the plasmon, is looked for only where the plasmon lies under 5 eV.", "The absorption of a small sphere of it in water has no strong, clear peak between 0.5 and 5 eV, but rises to 85 μm² per μm³ by 5 eV. The sphere's plasmon needs ε₁ near −3.5 and a small ε₂.", "From 7.20 eV to 7.66 eV, ε₁ is negative for one polarisation and positive for another, and that is the widest of several such stretches. But to count as hyperbolic it has to be larger in size than ε₂ in both, and no such range is 0.05 eV wide. Within that stretch it comes nearest at 7.40 eV, where ε is 0.16 + 4.3i across c and −0.36 + 3.3i along c."]}, "run_times": {"this_property": ["r²SCAN single point with independent-particle optics (14 atoms, 300 k-points, 150-point k-mesh for the optics, 223 bands, k·p interpolation between the k-points): 3.7 min on 4 vCPUs (Intel Xeon)."]}}